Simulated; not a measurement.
{"formula": "MgAlCrS4", "space_group": "Imma", "property": "phonon spectrum", "method": {"name": "harmonic phonons by finite displacements in r²SCAN", "program": "The DFT code for the forces and phonopy 4.13 for the interpolation, with our own scripts for the force constants and sums", "known_error": "In our tests of r²SCAN on magnetic insulators, mostly with a U, the highest optical frequency at Γ, without any longitudinal shift, was typically 1% from the measured one and at worst 35% (17 crystals), and the entropy, which lacks the spins' part, up to 22% too low (4)."}, "notes": ["The force constants are from frozen waves at 5 distinct wavevectors, on a superlattice that is at least 14 Å across.", "The LO–TO splitting is from Born charges and ε∞ found by perturbation theory with PBEsol+U, on the crystal as relaxed in PBEsol+U, with a U of 2.8 eV on Cr, so the longitudinal modes and the highest frequency are less sure than the rest.", "The optical frequencies at Γ are without the shift of the longitudinal modes.", "The sums over the modes are given whether or not the crystal survives to each temperature, and leave out anharmonicity, thermal expansion and the spins' part.", "An instability between the calculated wavevectors could be missed, as could a weak one to a uniform strain.", "The Debye temperature is that of a Debye spectrum with the same mean frequency, and can lie far from the usual one, which rests on the sound waves.", "The dispersion's lines are in the reciprocal axes of the conventional cell, and run from Γ up to the wave that doubles the primitive cell. A point with * is interpolated, which is least sure for the lowest branches, and can make a real mode imaginary. At ζ = 0 the longitudinal modes have their shift for that direction.", "Wavevectors q are in the reciprocal axes of the conventional cell.", "The remaining notes are on the crystal's structure and ground state.", "r²SCAN can choose the wrong magnetic order, or give one to a crystal that really has none."], "caution": "The crystal's structure or ground state is in some doubt; see the notes after the results.", "structure": {"cell": {"a": 7.168, "b": 7.218, "c": 10.189}, "sites": [["Mg", "4e", 0, 0.25, 0.6266], ["Al", "4c", 0.25, 0.25, 0.25], ["Cr", "4a", 0, 0, 0], ["S", "8h", 0, 0.0246, 0.2379], ["S", "8i", 0.2263, 0.25, 0.013]], "relaxed_in": "r²SCAN", "starting_structure": "a calculated one from the Materials Project"}, "values": {"has_imaginary_modes": false, "highest_frequency_cm-1": 443, "optical_frequencies_at_gamma_cm-1": [135, 137, 137, 151, 154, 159, 182, 183, 185, 193, 199, 207, 207, 223, 235, 242, 291, 293, 293, 294, 296, 297, 303, 305, 308, 311, 316, 322, 335, 352, 353, 382, 382, 383, 390, 391, 395, 401, 407], "highest_longitudinal_frequency_at_gamma_cm-1": 434, "frequencies_at_zone_boundary_cm-1": {"q = (1/2, 0, 1/2)": [71, 72, 116, 122, 124, 162, 162, 170, 178, 184, 191, 203, 214, 228, 228, 235, 236, 247, 250, 256, 279, 279, 286, 287, 293, 294, 302, 306, 308, 310, 321, 322, 323, 350, 379, 380, 381, 381, 406, 406, 409, 443], "q = (0, 1/2, 1/2)": [76, 76, 111, 112, 128, 165, 168, 168, 181, 181, 185, 199, 206, 220, 222, 231, 237, 240, 249, 264, 267, 273, 277, 298, 299, 300, 301, 303, 311, 311, 313, 336, 339, 367, 367, 376, 379, 381, 382, 415, 426, 432], "q = (0, 0, 1)": [97, 105, 115, 119, 162, 165, 174, 174, 175, 175, 180, 203, 213, 213, 218, 235, 240, 245, 248, 262, 265, 271, 279, 280, 290, 291, 300, 302, 308, 319, 330, 336, 362, 362, 367, 374, 378, 378, 388, 393, 417, 432], "q = (1/2, 1/2, 0)": [101, 101, 117, 117, 166, 166, 169, 169, 180, 180, 191, 191, 212, 212, 234, 234, 247, 247, 248, 248, 268, 268, 282, 282, 292, 292, 297, 297, 313, 313, 337, 337, 360, 360, 370, 370, 378, 378, 385, 385, 424, 424]}, "dispersion_cm-1": {"(ζ, 0, 0)": {"ζ = 0": [0, 0, 0, 135, 137, 138, 151, 154, 159, 182, 183, 185, 193, 199, 207, 207, 223, 235, 242, 291, 293, 293, 294, 296, 297, 303, 305, 308, 311, 322, 322, 352, 353, 376, 382, 382, 383, 390, 395, 401, 407, 430], "ζ = 1/2*": [62, 97, 123, 124, 133, 153, 163, 163, 164, 184, 192, 210, 216, 225, 235, 236, 238, 247, 248, 249, 261, 280, 285, 289, 300, 301, 305, 308, 309, 309, 311, 323, 325, 364, 380, 382, 385, 390, 393, 404, 408, 434], "ζ = 1": [97, 105, 115, 119, 162, 165, 174, 174, 175, 175, 180, 203, 213, 213, 218, 235, 240, 245, 248, 262, 265, 271, 279, 280, 290, 291, 300, 302, 308, 319, 330, 336, 362, 362, 367, 374, 378, 378, 388, 393, 417, 432]}, "(0, ζ, 0)": {"ζ = 0": [0, 0, 0, 135, 137, 137, 154, 154, 159, 182, 183, 185, 193, 199, 207, 207, 223, 235, 242, 291, 293, 293, 296, 296, 297, 305, 308, 311, 316, 322, 330, 335, 353, 355, 382, 382, 383, 390, 391, 395, 407, 434], "ζ = 1/2*": [71, 98, 120, 120, 134, 151, 158, 164, 171, 182, 185, 203, 205, 219, 222, 238, 242, 242, 248, 250, 256, 278, 278, 299, 300, 303, 304, 308, 311, 318, 318, 330, 341, 354, 377, 378, 379, 381, 388, 416, 416, 428], "ζ = 1": [97, 105, 115, 119, 162, 165, 174, 174, 175, 175, 180, 203, 213, 213, 218, 235, 240, 245, 248, 262, 265, 271, 279, 280, 290, 291, 300, 302, 308, 319, 330, 336, 362, 362, 367, 374, 378, 378, 388, 393, 417, 432]}, "(0, 0, ζ)": {"ζ = 0": [0, 0, 0, 135, 137, 137, 151, 154, 160, 182, 183, 185, 193, 199, 207, 209, 223, 235, 242, 291, 293, 293, 294, 296, 297, 303, 306, 308, 316, 322, 330, 335, 352, 364, 382, 382, 383, 391, 395, 401, 406, 433], "ζ = 1/2*": [63, 68, 99, 127, 128, 147, 162, 168, 169, 181, 183, 185, 187, 207, 222, 236, 238, 241, 243, 275, 276, 278, 291, 292, 295, 299, 305, 306, 308, 316, 322, 341, 348, 355, 378, 379, 387, 393, 396, 400, 408, 430], "ζ = 1": [97, 105, 115, 119, 162, 165, 174, 174, 175, 175, 180, 203, 213, 213, 218, 235, 240, 245, 248, 262, 265, 271, 279, 280, 290, 291, 300, 302, 308, 319, 330, 336, 362, 362, 367, 374, 378, 378, 388, 393, 417, 432]}}, "density_of_states": {"bin_width_cm-1": 25, "percent_of_modes": [0, 0, 1, 2, 5, 4, 7, 7, 7, 12, 5, 11, 13, 4, 4, 11, 4, 2]}, "mean_frequency_cm-1": 264, "mean_frequency_by_element_cm-1": {"Mg": 270, "Al": 277, "Cr": 235, "S": 266}, "debye_temperature_of_the_mean_frequency_K": 506, "widest_gap_cm-1": 0, "zero_point_energy_meV_per_atom": 49.1, "vibrational_free_energy_meV_per_atom": {"50 K": 49, "100 K": 48, "200 K": 37, "298 K": 18, "600 K": -80, "1000 K": -269}, "vibrational_entropy_J_per_K_mol_atoms": {"50 K": 1.0, "100 K": 4.8, "200 K": 14.6, "298 K": 22.7, "600 K": 38.8, "1000 K": 51.2}, "isochoric_heat_capacity_J_per_K_mol_atoms": {"50 K": 2.6, "100 K": 9.5, "200 K": 18.4, "298 K": 21.6, "600 K": 24.0, "1000 K": 24.6}, "isochoric_specific_heat_at_298_K_J_per_g_K": 0.652, "mean_on_site_force_constant_N_per_m": {"Mg": 119, "Al": 137, "Cr": 194, "S": 150}, "rms_displacement_along_one_axis_at_298_K_Å": {"Mg": 0.091, "Al": 0.087, "Cr": 0.076, "S": 0.082}, "rms_displacement_along_one_axis_at_0_K_Å": {"Mg": 0.055, "Al": 0.052, "Cr": 0.042, "S": 0.049}, "rms_displacement_by_axis_at_298_K_Å": {"Mg": {"a": 0.091, "b": 0.091, "c": 0.09}, "Al": {"a": 0.083, "b": 0.092, "c": 0.087}, "Cr": {"a": 0.077, "b": 0.075, "c": 0.076}, "S": {"a": 0.082, "b": 0.083, "c": 0.082}}}, "ground_state": {"method": "r²SCAN", "program": "dft", "energy_above_hull_meV_per_atom": 5, "magnetic_order": "antiferromagnetic"}, "notes_on_the_results": {"notes": ["The zone's boundary is listed only where a wave doubles the cell. The softest mode there has 54% of its kinetic energy on S and 32% on Cr, and moves the atoms mostly along b.", "The spectrum has no gap wider than 6 cm⁻¹.", "The forces are those of its calculated antiferromagnetic order at 0 K.", "The remaining notes are on the crystal's structure and ground state.", "Without a U, the gap in r²SCAN of a compound with moments on an open d shell can be several times too narrow."]}, "run_times": {"this_property": ["r²SCAN single point, 65 runs (spin-polarised): from 23 s (28 atoms, 64 k-points) to 68 s (56 atoms, 32 k-points) on 16 vCPUs (AMD EPYC), summing to 46 min.", "PBEsol+U single point (28 atoms, 24 k-points, spin-polarised): 17 s on 4 vCPUs (AMD EPYC).", "PBEsol+U single point (28 atoms, 90 k-points, spin-polarised): 15 s on 16 vCPUs (AMD EPYC).", "PBEsol+U relaxation (28 atoms, 24 k-points, spin-polarised, 6 steps): 15 s on 16 vCPUs (AMD EPYC).", "PBEsol+U single point with band energies, 3 runs (28 atoms, 90 k-points, spin-polarised): from 12 s (bands at 7 k-points) to 26 s (bands at 43 k-points) on 16 vCPUs (AMD EPYC), summing to 56 s.", "PBEsol+U DFPT permittivity and Born charges with their ground state (28 atoms, 36 k-points, further k-points of its own for the field's response, spin-polarised): 1.9 min on 16 vCPUs (AMD EPYC).", "phonopy, phonon spectrum and thermal properties from given force constants (14 atoms): 10 s on 4 vCPUs (Intel Xeon).", "phonopy, phonon density of states from given force constants (14 atoms): 4 s on 4 vCPUs (Intel Xeon).", "phonopy, phonon dispersion from given force constants (14 atoms): 1 s on 4 vCPUs (Intel Xeon).", "Together these used 13 vCPU-hours."]}}